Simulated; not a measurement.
{"formula": "Sc3AgN", "space_group": "Imma", "property": "orbital make-up of the electronic states", "method": {"name": "r²SCAN, with Löwdin's projections of the states", "program": "our DFT code", "known_error": "In our tests on 61 crystals, our DFT code and VASP agreed within 0.05 eV on a centre and 1 point on a share nine times in ten, but another choice of orbitals often changes a share by 10 to 60% of itself, and typically moves a centre by 0.1 eV, or by 0.3 for an early metal's d and 0.7 for a metal's p."}, "notes": ["Our DFT code projects the states on free atoms' orbitals, made orthogonal by Löwdin's method, and our own script averages over energy, so counts and shares are approximate.", "A shell's centre is the mean energy of the middle 80% of its filled states, over all its element's atoms, and its marks are the means around their 10% and 90% points. Its count includes its share of the bonds, so a formally empty shell has one too.", "What a shell has below the lowest energy that is counted, as in the 2s bands of N, O and F, is left out, so its count can be short.", "Energies are from the Fermi level, and states are counted down to −12 eV. A shell may have gaps between its marks, so its centre is a mean and needn't be a level. Weight in a distant band can pull a mark far out, and the centre too.", "Densities of states are of both spins, and are converged to about 5%, except beside narrow peaks and in dips. Those at the Fermi level are averaged over about 0.1 eV, so beside a steep edge they take in its tail.", "The rest of the states lies in shells that aren't named, such as most elements' outer s, or in no orbital, as between the atoms. Most metals' empty p shells aren't projected on, so their neighbours' counts and shares take in part of that weight.", "The d shell of Sc is wide enough to take in part of the neighbours' states, so its weight in the filled states and at the Fermi level can be too high."], "structure": {"cell": {"a": 6.284, "b": 8.738, "c": 6.244}, "sites": [["Sc", "4e", 0, 0.25, 0.0668], ["Sc", "8g", 0.25, 0.5345, 0.25], ["Ag", "4e", 0, 0.25, 0.505], ["N", "4a", 0, 0, 0]], "relaxed_in": "r²SCAN", "starting_structure": "a calculated one from the Alexandria database"}, "values": {"filled_shells": {"Sc 3d": {"electrons_per_atom": 1.8, "centre_eV": -1.83, "lower_mark_eV": -5.0, "upper_mark_eV": -0.1}, "Ag 4d": {"electrons_per_atom": 9.7, "centre_eV": -5.11, "lower_mark_eV": -5.4, "upper_mark_eV": -4.7}, "N 2p": {"electrons_per_atom": 4.3, "centre_eV": -4.03, "lower_mark_eV": -5.2, "upper_mark_eV": -3.1}}, "states_at_the_fermi_level_per_eV_per_atom": 0.84, "mean_states_per_eV_per_atom_in_ranges_from_the_fermi_level": {"−1.5 to 0 eV": 0.61, "−0.3 to 0 eV": 1.04, "0 to 0.3 eV": 0.54, "0 to 1.5 eV": 0.64}, "shares_at_the_fermi_level_percent": {"Sc 3d": 82, "Ag 4d": 2, "N 2p": 1, "the rest": 16}, "states_at_the_fermi_level_per_eV_per_atom_of_its_element": {"Sc 3d": 1.14, "Ag 4d": 0.063, "N 2p": 0.038}}, "ground_state": {"method": "r²SCAN", "program": "our DFT code", "energy_above_hull_meV_per_atom": 0, "magnetic_order": "none"}, "notes_on_the_results": {"notes": ["Within 1.5 eV of the Fermi level the density of states, per eV and atom and averaged over about 0.1 eV, is highest (1.24) at +1.35 eV. Within 1.5 eV of the Fermi level it is lowest (0.19) at +0.45 eV."]}, "run_times": {"this_property": ["Our DFT code, r²SCAN single point with density of states (10 atoms, 8×8×8 k-mesh, 15×15×15 k-mesh for the density of states): 41 s on 16 vCPUs (AMD EPYC)."]}}